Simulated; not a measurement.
{"formula": "K2CaH3F", "space_group": "Immm", "property": "spin–orbit splittings at the band edges", "method": {"name": "r²SCAN with spin–orbit coupling", "program": "dft", "known_error": "In our tests on 11 semiconductors with no atom heavier than tellurium, r²SCAN's split-off energies were typically 5% under the measured ones (in Carrier and Wei, arXiv:cond-mat/0403409), while its gaps are usually too narrow, and its spin splittings have had only one test against measurement (Sakano et al., arXiv:1205.3005)."}, "notes": ["The bands, and so the gap, were made self-consistent with spin–orbit coupling, with no atom moved.", "The crystal has an inversion, which with time reversal keeps every level twofold, so no band's spins are split.", "Coordinates of k are in the reciprocal axes of the conventional cell.", "The remaining notes are on the crystal's structure and ground state.", "The gap in r²SCAN is typically 20 to 30% too narrow, by our tests."], "values": {"r²SCAN_gap_without_the_coupling_eV": 3.76, "r²SCAN_gap_with_the_coupling_eV": 3.76, "valence_top_at": "near k = (0.36, 0.01, 0)", "conduction_bottom_at": "zone-boundary point k = (0.5, 0, 0.5)", "valence_spin_splitting_meV": 0, "valence_spin_splitting_coefficient_α_eV_Å": 0, "conduction_spin_splitting_meV": 0, "conduction_spin_splitting_coefficient_α_eV_Å": 0}, "structure": {"cell": {"a": 4.378, "b": 4.415, "c": 14.007}, "sites": [["K", "4i", 0, 0, 0.3538], ["Ca", "2a", 0, 0, 0], ["H", "2b", 0, 0.5, 0.5], ["H", "4i", 0, 0, 0.1631], ["F", "2d", 0.5, 0, 0.5]], "relaxed_in": "r²SCAN", "starting_structure": "a calculated one from the Alexandria database"}, "ground_state": {"method": "r²SCAN", "program": "dft", "energy_above_hull_meV_per_atom": 26, "magnetic_order": "none"}, "notes_on_the_results": {"notes": ["Without the coupling, neither edge is a threefold level that lies clear of the other bands, so no split-off energy is given."]}, "run_times": {"this_property": ["r²SCAN+SOC single point with band energies (7 atoms, 64 k-points, with a search for the band edges over many further k-points): 7 s on 16 vCPUs (Intel Xeon)."]}}